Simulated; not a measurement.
{"series": "Capture at the levels of H_i–H_i in wurtzite AlN", "what_changes": "the charge", "about": "These values are gathered from the members' own records, and the series may have further members that aren't given here. A pair of members is compared in the methods that have both. The methods disagree on it if two put it in opposite orders, each by more than any stated margin, and it's otherwise too close to tell if one is within that margin. Signs are counted likewise. A percentage is null where the mean size is within the margin. Agreement between methods doesn't show that they're right.", "quantities": [{"quantity": "the level above the valence band, in eV", "methods_and_checks": ["DFT, in supercells of 120 to 224 sites, with the screened hybrid HSE06, r²SCAN with 1/ε∞ of exact exchange (DD-r²SCAN), the middle-range hybrid HISS and plain r²SCAN. Each has its own band edges and its own curves, along the line between the two charges' minima. A small v is a vacancy. HSE06's levels passed their lab check, missing 55 measured ones, mostly in Si, Ge and GaN, by 0.13 eV on average (10% of the gap), while HISS's and r²SCAN's failed it. HSE06's differences within a host missed by 0.14 eV, nearly their own mean size, its only three in oxides were about 0.4 eV too shallow, and no gate oxide or silicon nitride was checked."], "members": [{"member": "(+2/+1)", "note": "+1 is never the stable charge. Its own record has further notes. Its +1 is a form that was reached from a neighbouring charge, 0.63 eV (11% of the gap) under the search's, and other members may have such a form uncounted.", "HSE06": 3.76, "DD-r²SCAN": 4.24, "HISS": 4.38, "r²SCAN": 3.05}, {"member": "(-1/-2)", "note": "-1 is never the stable charge. Its own record has further notes.", "HSE06": 2.85, "DD-r²SCAN": 3.35, "HISS": 3.25, "r²SCAN": 2.36}], "agreement": {"margin": 0.03, "all methods": {"on_each_member's_sign": {"disagree": 0}, "on_each_pair's_order": {"disagree": 0}}, "DD-r²SCAN against HSE06": {"on_each_member's_sign": {"disagree": 0}, "on_each_pair's_order": {"disagree": 0}, "mean_difference": 0.49, "mean_absolute_difference_as_percent_of_the_mean_size": 14.8, "mean_absolute_difference_in_changes_between_members_as_percent_of_their_mean_size": 2.2}, "HISS against HSE06": {"on_each_member's_sign": {"disagree": 0}, "on_each_pair's_order": {"disagree": 0}, "mean_difference": 0.51, "mean_absolute_difference_as_percent_of_the_mean_size": 15.4, "mean_absolute_difference_in_changes_between_members_as_percent_of_their_mean_size": 24.2}, "r²SCAN against HSE06": {"on_each_member's_sign": {"disagree": 0}, "on_each_pair's_order": {"disagree": 0}, "mean_difference": -0.6, "mean_absolute_difference_as_percent_of_the_mean_size": 18.2, "mean_absolute_difference_in_changes_between_members_as_percent_of_their_mean_size": 24.2}}}, {"quantity": "the mean of the two charges' relaxation energies, in eV", "methods_and_checks": ["DFT, in supercells of 120 to 224 sites, with the screened hybrid HSE06, r²SCAN with 1/ε∞ of exact exchange (DD-r²SCAN), the middle-range hybrid HISS and plain r²SCAN. Each has its own band edges and its own curves, along the line between the two charges' minima. A small v is a vacancy. These missed their lab check: 20 in HSE06, mostly in GaN, were too large by 0.17 eV on average (53% of their mean), as an offset and not a factor, though changes within a host were good to 28%."], "members": [{"member": "(+2/+1)", "note": "+1 is never the stable charge. Its own record has further notes. Its +1 is a form that was reached from a neighbouring charge, 0.63 eV (11% of the gap) under the search's, and other members may have such a form uncounted. HSE06's, DD-r²SCAN's, HISS's and r²SCAN's rest on an extended curve.", "HSE06": 3.03, "DD-r²SCAN": 3.12, "HISS": 3.26, "r²SCAN": 2.89}, {"member": "(-1/-2)", "note": "-1 is never the stable charge. Its own record has further notes.", "HSE06": 1.12, "DD-r²SCAN": 1.23, "HISS": 1.32, "r²SCAN": 0.98}], "agreement": {"margin": 0.03, "all methods": {"on_each_member's_sign": {"disagree": 0}, "on_each_pair's_order": {"disagree": 0}}, "DD-r²SCAN against HSE06": {"on_each_member's_sign": {"disagree": 0}, "on_each_pair's_order": {"disagree": 0}, "mean_difference": 0.1, "mean_absolute_difference_as_percent_of_the_mean_size": 4.8}, "HISS against HSE06": {"on_each_member's_sign": {"disagree": 0}, "on_each_pair's_order": {"disagree": 0}, "mean_difference": 0.215, "mean_absolute_difference_as_percent_of_the_mean_size": 10.4, "mean_absolute_difference_in_changes_between_members_as_percent_of_their_mean_size": 1.6}, "r²SCAN against HSE06": {"on_each_member's_sign": {"disagree": 0}, "on_each_pair's_order": {"disagree": 0}, "mean_difference": -0.14, "mean_absolute_difference_as_percent_of_the_mean_size": 6.7, "mean_absolute_difference_in_changes_between_members_as_percent_of_their_mean_size": 0.0}}}, {"quantity": "the classical barrier to capturing an electron, in eV, where the level is in the gap and the curves give one under 2.5", "methods_and_checks": ["DFT, in supercells of 120 to 224 sites, with the screened hybrid HSE06, r²SCAN with 1/ε∞ of exact exchange (DD-r²SCAN), the middle-range hybrid HISS and plain r²SCAN. Each has its own band edges and its own curves, along the line between the two charges' minima. A small v is a vacancy. These missed their lab check: half of 16 in HSE06 were 0.12 to 2.3 eV where the measured activation energy is under 0.09, so a high one doesn't show that the real capture is slow."], "members": [{"member": "(+2/+1)", "note": "+1 is never the stable charge. Its own record has further notes. Its +1 is a form that was reached from a neighbouring charge, 0.63 eV (11% of the gap) under the search's, and other members may have such a form uncounted. HSE06's, DD-r²SCAN's, HISS's and r²SCAN's rest on an extended curve.", "HSE06": 0.06, "DD-r²SCAN": 0.01, "HISS": 0.0, "r²SCAN": 0.07}, {"member": "(-1/-2)", "note": "-1 is never the stable charge. Its own record has further notes."}]}, {"quantity": "the classical barrier to capturing a hole, in eV, where the level is in the gap and the curves give one under 2.5", "methods_and_checks": ["DFT, in supercells of 120 to 224 sites, with the screened hybrid HSE06, r²SCAN with 1/ε∞ of exact exchange (DD-r²SCAN), the middle-range hybrid HISS and plain r²SCAN. Each has its own band edges and its own curves, along the line between the two charges' minima. A small v is a vacancy. These missed their lab check: half of 16 in HSE06 were 0.12 to 2.3 eV where the measured activation energy is under 0.09, so a high one doesn't show that the real capture is slow."], "members": [{"member": "(+2/+1)", "note": "+1 is never the stable charge. Its own record has further notes. Its +1 is a form that was reached from a neighbouring charge, 0.63 eV (11% of the gap) under the search's, and other members may have such a form uncounted.", "HSE06": 0.0, "DD-r²SCAN": 0.06, "HISS": 0.01}, {"member": "(-1/-2)", "note": "-1 is never the stable charge. Its own record has further notes. HSE06's is not found, as too few points count. r²SCAN's rests on an extended curve. In HSE06 and r²SCAN the carrier moves to other atoms on the way to the valence band, and the curves follow it."}]}]}